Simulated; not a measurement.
{"formula": "Mo2CoRu", "space_group": "I4/mmm", "property": "altermagnetism and spin splitting", "method": {"name": "r²SCAN", "program": "dft", "known_error": "Its classing of a given order agreed with a second analysis for all 137 antiferromagnets in our tests, so it is as sure as the calculated order and structure."}, "notes": ["The remaining notes are on the crystal's structure and ground state.", "r²SCAN puts the magnetic metals Cr, Fe and Co too low in energy beside many of their compounds, so one that has been made can seem unstable, most of all where that element is among its competing phases.", "r²SCAN can give a metal moments that are too large, or that the real one lacks, and can choose the wrong order."], "caution": "The crystal's structure or ground state is in some doubt; see the notes after the results.", "structure": {"cell": {"a": 3.819, "c": 7.549}, "sites": [["Mo", "4d", 0, 0.5, 0.25], ["Co", "2a", 0, 0, 0], ["Ru", "2b", 0, 0, 0.5]], "relaxed_in": "r²SCAN", "starting_structure": "a calculated one from the Alexandria database"}, "values": {"is_altermagnet": false, "largest_spin_moment_within_a_sphere_μB": 1.12}, "ground_state": {"method": "r²SCAN", "program": "dft", "energy_above_hull_meV_per_atom": 140, "magnetic_order": "antiferromagnetic", "kind_of_order_is_decided_in_this_method": false}, "notes_on_the_results": {"notes": ["In the calculated order, spins are parallel out to 3.82 Å, and opposed in all of the Co–Co pairs at 4.64 Å and in none at 5.40 Å. The real crystal's pattern can be another.", "It isn't an altermagnet, since a translation takes one spin's atoms to the other's, which makes the two spins' bands the same at every k-point. None of the orders that were searched is one.", "The remaining notes are on the crystal's structure and ground state.", "The magnetic order is undecided, since the lowest states are too close to rank with confidence."]}}